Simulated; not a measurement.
{"formula": "C10H14N2O4Se", "space_group": "P2_1", "property": "refractive index and optical absorption", "method": {"name": "r²SCAN+rVV10 by independent particles, moved to HSE06's gap, without excitons, local fields, phonons or spin–orbit coupling", "program": "dft", "known_error": "In our tests on three crystals of molecules or rare-gas atoms the refractive index was 6 to 9% too high, partly because their relaxed cells are denser than the measured ones."}, "notes": ["Local fields, which are strong in a molecule or a molecular ion, would lower the index most along its bonds, and can halve the birefringence, though they hardly changed a carbonate's.", "The onsets rest on HSE06's gap, which is too narrow in such crystals, and leave out excitons, which lower a real edge and so take back much of that error, or reverse it. In our two tests, that gap lay 0.3 and 0.4 eV above the measured edge of absorption.", "Coordinates of k are in the reciprocal axes of the conventional cell.", "The remaining notes are on the crystal's structure and ground state.", "In a crystal of molecules, the gap in r²SCAN+rVV10 was typically 35 to 45% narrower than by G₀W₀ in our tests."], "structure": {"cell": {"a": 9.231, "b": 5.055, "c": 11.83, "beta": 90.4}, "sites": [["C", "2a", 0.0093, 0, 0.2292], ["C", "2a", 0.0873, 0.7765, 0.3982], ["C", "2a", 0.1255, 0.1642, 0.2274], ["C", "2a", 0.1542, 0.3569, 0.1344], ["C", "2a", 0.1472, 0.162, 0.6814], ["C", "2a", 0.2283, 0.1454, 0.3193], ["C", "2a", 0.27, 0.3244, 0.6314], ["C", "2a", 0.4101, 0.1785, 0.6526], ["C", "2a", 0.4227, 0.1223, 0.7796], ["C", "2a", 0.486, 0.3547, 0.8431], ["H", "2a", 0.0634, 0.3646, 0.0749], ["H", "2a", 0.0741, 0.5051, 0.8358], ["H", "2a", 0.1216, -0.0115, 0.6307], ["H", "2a", 0.1739, 0.5554, 0.1676], ["H", "2a", 0.2507, 0.3011, 0.0867], ["H", "2a", 0.2512, 0.3585, 0.5416], ["H", "2a", 0.2767, 0.9259, 0.4614], ["H", "2a", 0.2738, 0.5189, 0.6719], ["H", "2a", 0.4036, 0.8884, 0.1878], ["H", "2a", 0.4217, 0.5335, 0.8275], ["H", "2a", 0.4898, 0.9478, 0.7939], ["H", "2a", 0.4991, 0.8514, 0.6003], ["H", "2a", 0.5026, 0.3007, 0.627], ["H", "2a", 0.4975, 0.4708, 0.9989], ["O", "2a", 0.0724, 0.6115, 0.4719], ["O", "2a", 0.3341, 0.2938, 0.3308], ["O", "2a", 0.4066, 0.9416, 0.5873], ["O", "2a", 0.49, 0.299, 0.9607], ["N", "2a", 0.012, 0.312, 0.6896], ["N", "2a", 0.2049, 0.9434, 0.3951], ["Se", "2a", 0.2242, 0.0354, 0.8298]], "relaxed_in": "r²SCAN+rVV10", "starting_structure": "a measured one from the Crystallography Open Database"}, "values": {"refractive_index_at_long_wavelengths": 1.75, "electronic_permittivity": 3.05, "refractive_index_at_589_nm": 1.78, "refractive_index_at_589_nm_by_polarisation": {"at 17° from c": 1.73, "along b": 1.77, "at 17° from a": 1.85}, "birefringence_at_long_wavelengths": 0.102, "birefringence_at_589_nm": 0.124, "abbe_number": 27, "onset_of_direct_absorption_at_1_per_μm_eV": 4.09, "onset_above_band_gap_eV": 0.06, "onset_of_direct_absorption_at_10_per_μm_eV": 4.56, "direct_absorption_at_589_nm_per_μm": 0, "efficiency_of_an_ideal_solar_cell_0.5_μm_thick_by_direct_absorption_percent": 0.0}, "ground_state": {"method": "r²SCAN+rVV10", "program": "dft", "energy_above_hull_meV_per_atom": 175, "magnetic_order": "none"}, "notes_on_the_results": {"notes": ["Every transition is moved up by 0.87 eV, which makes the least direct gap 4.09 eV, as in HSE06. The band gap in HSE06 is 4.03 eV, and without phonons nothing is absorbed between the two.", "The transition across r²SCAN+rVV10's least direct gap, at the zone-boundary point k = (0.5, 0.5, 0), is weak: its Kane energy 2|p|²/m is 0.34 eV, as a mean over polarisations. Several states lie at each end, and the Kane energy is summed over those at one end. The first transition at that point whose mean Kane energy is 1 eV or more lies 0.49 eV higher.", "The polarisations' onsets lie close together: their spread, from where one reaches 1 per μm to where all do, is 0.05 eV.", "Up to 11 eV, the mean ε₂, smoothed by 0.1 eV, has 5 peaks, of which the lowest in energy and the most prominent are 2.7 at 4.7 eV, 2.3 at 6.1 eV, 2.6 at 7.4 eV and 2.3 at 8.9 eV.", "The remaining notes are on the crystal's structure and ground state.", "Its volume ends 6% smaller than in the measured structure from which it began. The calculation leaves out thermal and zero-point expansion."]}, "run_times": {"this_property": ["HSE06 single point with band energies (62 atoms, 8 k-points, bands at 4 k-points): 50 s on 16 vCPUs (Intel Xeon).", "r²SCAN+rVV10 single point with independent-particle optics (62 atoms, 36 k-points, 18-point k-mesh for the optics, 245 bands, k·p interpolation between the k-points): 78 s on 16 vCPUs (Intel Xeon).", "r²SCAN+rVV10 single point with independent-particle optics (62 atoms, 36 k-points, 1 k-point for the optics, 84 empty bands): 72 s on 16 vCPUs (Intel Xeon).", "Together these used 53 vCPU-minutes."]}}